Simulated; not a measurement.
{"formula": "Ca2NiTiO6", "space_group": "R-3", "property": "orbital make-up of the electronic states", "method": {"name": "r²SCAN+U (U = 2.4 eV on Ni and 1.4 eV on Ti), with Löwdin's projections of the states", "program": "our DFT code", "known_error": "In our tests on eleven compounds of Cr to Ni, VASP's U, which acts on other orbitals than our DFT code's, gave the d states 1 to 9 points more of the valence edge, in one made the lowest empty state another band's, and moved the d states' centre up by up to 0.4 eV and the anion's p down by up to 0.6 in the five where those were compared, while another choice of orbitals often changes a share by 10 to 60% of itself."}, "notes": ["Our DFT code projects the states on free atoms' orbitals, made orthogonal by Löwdin's method, and our own script averages over energy, so counts and shares are approximate.", "A shell's centre is the mean energy of the middle 80% of its filled states, over all its element's atoms, and its marks are the means around their 10% and 90% points. Its count includes its share of the bonds, so a formally empty shell has one too.", "What a shell has below the lowest energy that is counted, as in the 2s bands of N, O and F, is left out, so its count can be short.", "Energies are from the valence-band top, and states are counted down to −12 eV. A shell may have gaps between its marks, so its centre is a mean and needn't be a level. Weight in a distant band can pull a mark far out, and the centre too.", "The U lowers the filled states of the shell that it acts on and raises the empty ones, so these figures depend on its size.", "The shares of the highest filled and the lowest empty state are means over any states that are degenerate with them. Those within 0.3 eV can differ, since a flatter band nearby can outweigh that state.", "The rest of the states lies in shells that aren't named, such as most elements' outer s, or in no orbital, as between the atoms. Most metals' empty p shells aren't projected on, so their neighbours' counts and shares take in part of that weight.", "The empty d shell of Ca is projected on for the shares, and not for the counts.", "The d shell of Ca is wide enough to take in part of the neighbours' states, so its weight in the filled states can be too high.", "The remaining notes are on the crystal's structure and ground state.", "In a compound of low-spin Fe, Co or Ni without moments, the gap in r²SCAN+U can be too wide as well as too narrow."], "structure": {"cell": {"a": 5.331, "c": 12.808}, "sites": [["Ca", "6c", 0, 0, 0.2479], ["Ni", "3a", 0, 0, 0], ["Ti", "3b", 0, 0, 0.5], ["O", "18f", 0.008, 0.442, 0.7489]], "relaxed_in": "r²SCAN+U (U = 2.4 eV on Ni and 1.4 eV on Ti)", "starting_structure": "a calculated one from the Alexandria database"}, "values": {"filled_shells": {"Ni 3d": {"electrons_per_atom": 7.9, "centre_eV": -3.99, "lower_mark_eV": -5.1, "upper_mark_eV": -1.0}, "Ti 3d": {"electrons_per_atom": 2.0, "centre_eV": -3.24, "lower_mark_eV": -5.1, "upper_mark_eV": -1.5}, "O 2p": {"electrons_per_atom": 5.1, "centre_eV": -2.21, "lower_mark_eV": -4.9, "upper_mark_eV": -0.4}}, "shares_within_0.3_eV_of_the_valence_band_top_percent": {"O 2p": 94, "Ca 3d": 3, "Ni 3d": 2, "the rest": 1}, "shares_within_0.3_eV_of_the_conduction_band_bottom_percent": {"Ni 3d": 47, "O 2p": 29, "Ti 3d": 16, "the rest": 7}, "shares_of_the_highest_filled_state_percent": {"O 2p": 95, "Ca 3d": 2, "Ni 3d": 1, "the rest": 1}, "shares_of_the_lowest_empty_state_percent": {"Ni 3d": 50, "O 2p": 23, "Ti 3d": 19, "the rest": 8}}, "ground_state": {"method": "r²SCAN+U", "program": "our DFT code", "energy_above_hull_meV_per_atom": 52, "magnetic_order": "none"}, "run_times": {"this_property": ["Our DFT code, r²SCAN+U single point with density of states, 2 runs (10 atoms, 6×6×6 k-mesh, 13×13×13 k-mesh for the density of states): 13 to 15 s each on 16 vCPUs (AMD EPYC).", "Of these, the runs added for the analysis of the shells (methods run: r²SCAN+U) used 3.5 vCPU-minutes.", "Of these, the runs added for the analysis of the band edges (methods run: r²SCAN+U) used 4.0 vCPU-minutes.", "A calculation may also rest on runs that weren't added for it."]}}